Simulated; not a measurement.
{"formula": "MnRhSb", "space_group": "F-43m", "property": "magnetic ground state among collinear orders", "method": {"name": "r²SCAN", "program": "dft", "known_error": "On metals of V to Ni other than oxides and halides in our tests, it told rightly whether a magnet has a net moment or is an antiferromagnet in 82 of 96, made strong magnets' net moments 14% too large on average, and gave moments to 13 of 22 that have no magnetic order."}, "notes": ["The moments are spins alone, and a site's is that within a sphere whose radius is about 0.4 of its atom's shortest bond.", "The values with spin–orbit coupling rest on a further run, with no atom moved and the spins started along c. All the others leave it out.", "The polarisation is averaged over about 0.1 eV.", "Moments that are too large can reverse the polarisation's sign, as they do in iron.", "A real form can lie above another if it is made at high pressure or temperature. DFT can also misrank two forms, as r²SCAN puts rutile above anatase, and hcp Co above bcc.", "In our tests r²SCAN made most magnetic metals' net moments too large, a few by over half. A weak moment can be several times too large, and even a large one may not be real.", "r²SCAN's large moments on Mn made several metals' volumes over 5% too large in our tests."], "caution": "Some of these results are doubtful; see the notes after them.", "values": {"magnetic_order": "ferromagnetic", "kind_of_order_is_decided_in_this_method": false, "net_moment_μB_per_formula_unit": 3.69, "magnetisation_T": 0.76, "site_moments_μB": {"Mn": 3.94, "Rh": -0.1, "Sb": -0.1}, "spin_polarisation_at_fermi_level_percent": 5, "with_spin_orbit": {"sizes_of_spin_moments_μB": {"Mn": 3.94}, "net_spin_moment_μB_per_formula_unit": 3.69}, "without_it_on_the_same_k_points": {"sizes_of_spin_moments_μB": {"Mn": 3.94}, "net_spin_moment_μB_per_formula_unit": 3.69}, "list_of_orders": [{"order": "parallel spins", "energy_meV_per_magnetic_atom": 0}, {"order": "spins opposed in 1/3 of the Mn–Mn pairs at 4.31 Å and 1/3 at 6.10 Å", "energy_meV_per_magnetic_atom": 10.3}, {"order": "spins opposed in 2/3 of the Mn–Mn pairs at 4.31 Å and none at 6.10 Å", "energy_meV_per_magnetic_atom": 24}, {"order": "spins opposed in half of the Mn–Mn pairs at 4.31 Å and all at 6.10 Å", "energy_meV_per_magnetic_atom": 35}]}, "measured": ["Measured: saturation moment per atom 1.21 μB (C1_b half-Heusler)."], "structure": {"cell": {"a": 6.1}, "sites": [["Mn", "4a", 0, 0, 0], ["Rh", "4c", 0.25, 0.25, 0.25], ["Sb", "4b", 0.5, 0.5, 0.5]], "relaxed_in": "r²SCAN", "starting_structure": "a measured one from the Crystallography Open Database"}, "ground_state": {"method": "r²SCAN", "program": "dft", "energy_above_hull_meV_per_atom": 27}, "notes_on_the_results": {"notes": ["By their coarse meshes of k-points, the list's energies can be several meV off.", "The crystal lies 27 meV per atom above another structure of this formula, one built by analogy with a form of MnCoSb, in space group Fm-3m.", "The magnetic order is undecided, since the lowest states are too close to rank with confidence. One of them has opposed spins and no net moment, and the values are for another.", "This is the lowest state found from five collinear starts. The list's distances and energies, per Mn, are from rougher runs with fewer k-points, on the structure relaxed from parallel spins. With the two compared states relaxed and with the full k-points, the best other state lies 2.9 meV per Mn higher. The best other state turns over less often than the simplest orders do, as with two layers up and two down. Against parallel spins, one of the simplest lies at +19.2 meV per Mn with the full k-points, and any that had only a rougher run may lie lower. The list leaves out further states, from +51 up."]}}